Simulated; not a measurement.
{"formula": "Hf3Zn2", "space_group": "P4/mmm", "property": "Bader charges", "method": {"name": "r²SCAN, with Bader's analysis of the density", "program": "our DFT code", "known_error": "In our tests on over 100 crystals, our DFT code's and VASP's mean charges of an element differed by 0.01 e in the median, and by about 0.3 e at most, in perchlorates, where our DFT code's match a calculation with all the electrons."}, "notes": ["Sites are numbered by element in the order of the structure's list, and are given only where an element's atoms differ by 0.05 e or more.", "A Bader charge is not an oxidation state: in a salt it's usually smaller, and in an alloy it also counts how the atoms share the space.", "Our own script averages the atoms' charges, and gives any maximum of the density on a bond between two like atoms of a non-metal or metalloid to those atoms.", "Electrons between the atoms, as in an electride, count as an atom's unless the density has a maximum there.", "The values leave out spin–orbit coupling."], "structure": {"cell": {"a": 3.254, "c": 17.603}, "sites": [["Hf", "1a", 0, 0, 0], ["Hf", "1d", 0.5, 0.5, 0.5], ["Hf", "2g", 0, 0, 0.1887], ["Hf", "2g", 0, 0, 0.3811], ["Zn", "2h", 0.5, 0.5, 0.094], ["Zn", "2h", 0.5, 0.5, 0.2833]], "relaxed_in": "r²SCAN", "starting_structure": "a calculated one from the Alexandria database"}, "values": {"mean_charges_e": {"Hf": 0.72, "Zn": -1.08}, "charges_of_unlike_sites_e": {"Hf1": 1.06, "Hf2": 0.33, "Hf3": 1.07, "Hf4": 0.4}, "mean_basin_volumes_Å3": {"Hf": 18.5, "Zn": 18.9}}, "ground_state": {"method": "r²SCAN", "program": "our DFT code", "energy_above_hull_meV_per_atom": 34, "magnetic_order": "none"}, "run_times": {"this_property": ["Our DFT code, r²SCAN single point with Bader charges (10 atoms, 484 k-points): 74 s on 4 vCPUs (Intel Xeon)."]}}